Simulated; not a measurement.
{"formula": "AgInW2O8", "space_group": "P2/c", "property": "orbital make-up of the electronic states", "method": {"name": "r²SCAN, with Löwdin's projections of the states", "program": "our DFT code", "known_error": "In our tests on 61 crystals, our DFT code and VASP agreed within 0.05 eV on a centre and 1 point on a share nine times in ten, but another choice of orbitals often changes a share by 10 to 60% of itself, and typically moves a centre by 0.1 eV, or by 0.3 for an early metal's d and 0.7 for a metal's p."}, "notes": ["Our DFT code projects the states on free atoms' orbitals, made orthogonal by Löwdin's method, and our own script averages over energy, so counts and shares are approximate.", "A shell's centre is the mean energy of the middle 80% of its filled states, over all its element's atoms, and its marks are the means around their 10% and 90% points. Its count includes its share of the bonds, so a formally empty shell has one too.", "What a shell has below the lowest energy that is counted, as in the 2s bands of N, O and F, is left out, so its count can be short.", "Energies are from the valence-band top, and states are counted down to −12 eV, or −17 for In 5s. A shell may have gaps between its marks, so its centre is a mean and needn't be a level. Weight in a distant band can pull a mark far out, and the centre too.", "The shares of the highest filled and the lowest empty state are means over any states that are degenerate with them. Those within 0.3 eV can differ, since a flatter band nearby can outweigh that state.", "The rest of the states lies in shells that aren't named, such as most elements' outer s, or in no orbital, as between the atoms. Most metals' empty p shells aren't projected on, so their neighbours' counts and shares take in part of that weight.", "These states are calculated without spin–orbit coupling, which would split In 5p and W 5d.", "The remaining notes are on the crystal's structure and ground state.", "r²SCAN puts Cu's and Ag's filled d levels too high, so such a compound's gap is typically 0.8 to 1.5 eV too narrow, and can close."], "values": {"filled_shells": {"Ag 4d": {"electrons_per_atom": 9.9, "centre_eV": -1.07, "lower_mark_eV": -3.1, "upper_mark_eV": -0.1}, "In 5s": {"electrons_per_atom": 0.5, "centre_eV": -6.29, "lower_mark_eV": -7.3, "upper_mark_eV": -3.4}, "In 5p": {"electrons_per_atom": 0.7, "centre_eV": -4.79, "lower_mark_eV": -6.6, "upper_mark_eV": -2.5}, "W 5d": {"electrons_per_atom": 3.1, "centre_eV": -5.11, "lower_mark_eV": -6.6, "upper_mark_eV": -2.6}, "O 2p": {"electrons_per_atom": 4.8, "centre_eV": -3.58, "lower_mark_eV": -6.1, "upper_mark_eV": -1.6}}, "shares_within_0.3_eV_of_the_valence_band_top_percent": {"Ag 4d": 67, "O 2p": 26, "W 5d": 4, "the rest": 3}, "shares_within_0.3_eV_of_the_conduction_band_bottom_percent": {"W 5d": 64, "O 2p": 22, "In 5s": 7, "In 5p": 1, "Ag 4d": 1, "the rest": 5}, "shares_of_the_highest_filled_state_percent": {"Ag 4d": 64, "O 2p": 31, "W 5d": 2, "the rest": 4}, "shares_of_the_lowest_empty_state_percent": {"W 5d": 65, "O 2p": 18, "In 5s": 9, "Ag 4d": 1, "the rest": 7}}, "structure": {"cell": {"a": 10.271, "b": 5.84, "c": 5.039, "beta": 90.84}, "sites": [["Ag", "2e", 0, 0.186, 0.25], ["In", "2f", 0.5, 0.1858, 0.25], ["W", "4g", 0.2597, 0.3223, 0.7549], ["O", "4g", 0.1476, 0.1319, 0.6197], ["O", "4g", 0.1714, 0.4051, 0.0622], ["O", "4g", 0.369, 0.3961, 0.4514], ["O", "4g", 0.3847, 0.1234, 0.8963]], "relaxed_in": "r²SCAN", "starting_structure": "a calculated one from the Materials Project"}, "ground_state": {"method": "r²SCAN", "program": "our DFT code", "energy_above_hull_meV_per_atom": 0, "magnetic_order": "none"}, "run_times": {"this_property": ["Our DFT code, r²SCAN single point with density of states (24 atoms, 75 k-points, 660-point k-mesh for the density of states): 40 s on 16 vCPUs (AMD EPYC)."]}}